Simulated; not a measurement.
{"series": "Responses to fields and strains: ZrO2 with 2 Nd on cation sites and 1 anion vacancy, in a cell of 32 formula units, as a (111) film", "what_changes": "the strain", "about": "These values are gathered from the members' own records, and the series may have further members that aren't given here. A pair of members is compared in the methods that have both. The methods disagree on it if two put it in opposite orders, each by more than any stated margin, and it's otherwise too close to tell if one is within that margin. Signs are counted likewise. A percentage is null where the mean size is within the margin. Agreement between methods doesn't show that they're right.", "quantities": [{"quantity": "the polar phase's static permittivity normal to the film", "methods_and_checks": ["DFT, for one domain at 0 K, from structures that the learned potential PET-MAD proposed. Each functional has its own relaxations. Against measurements, the static permittivity of stress-free cells in r²SCAN+rVV10 had errors of −31 to +145% (8 values) in HfO2 and its alloys and −11 to +27% (6 values) in ZrO2 and its alloys."], "members": [{"member": "-2%", "r²SCAN+rVV10": 28.4, "r²SCAN": 29.0, "PBEsol": 30.5, "LDA": 42.2}, {"member": "0%", "r²SCAN+rVV10": 25.8, "r²SCAN": 26.7, "PBEsol": 27.2, "LDA": 25.6}, {"member": "2%", "r²SCAN+rVV10": 28.9, "r²SCAN": 30.3, "PBEsol": 30.5, "LDA": 28.3}], "agreement": {"margin": 0.3, "all methods": {"on_each_member's_sign": {"agree": 3, "disagree": 0}, "on_each_pair's_order": {"agree": 2, "disagree": 1}}, "r²SCAN against r²SCAN+rVV10": {"on_each_member's_sign": {"agree": 3, "disagree": 0}, "on_each_pair's_order": {"agree": 3, "disagree": 0}, "mean_difference": 0.967, "mean_absolute_difference_as_percent_of_the_mean_size": 3.5, "mean_absolute_difference_in_changes_between_members_as_percent_of_their_mean_size": 25.8}, "PBEsol against r²SCAN+rVV10": {"on_each_member's_sign": {"agree": 3, "disagree": 0}, "on_each_pair's_order": {"agree": 2, "disagree": 0, "too_close_to_tell": 1}, "mean_difference": 1.7, "mean_absolute_difference_as_percent_of_the_mean_size": 6.1, "mean_absolute_difference_in_changes_between_members_as_percent_of_their_mean_size": 22.6}, "LDA against r²SCAN+rVV10": {"on_each_member's_sign": {"agree": 3, "disagree": 0}, "on_each_pair's_order": {"agree": 2, "disagree": 1}, "mean_difference": 4.33, "mean_absolute_difference_as_percent_of_the_mean_size": 17.6, "mean_absolute_difference_in_changes_between_members_as_percent_of_their_mean_size": 464.5}}}, {"quantity": "the polar phase's e33, in C/m²", "methods_and_checks": ["DFT, for one domain at 0 K, from structures that the learned potential PET-MAD proposed. Each functional has its own relaxations. Signs are for an axis along the polarisation, as counted from the fluorite structure. This quantity wasn't checked against measurements in HfO2 or ZrO2."], "members": [{"member": "-2%", "r²SCAN+rVV10": -1.89, "r²SCAN": -1.48, "PBEsol": -1.67, "LDA": 0.42}, {"member": "0%", "r²SCAN+rVV10": -1.67, "r²SCAN": -1.45, "PBEsol": -1.53, "LDA": -1.8}, {"member": "2%", "r²SCAN+rVV10": -1.83, "r²SCAN": -1.84, "PBEsol": -1.71, "LDA": -1.73}], "agreement": {"margin": 0.015, "all methods": {"on_each_member's_sign": {"agree": 2, "disagree": 1}, "on_each_pair's_order": {"agree": 0, "disagree": 3}}, "r²SCAN against r²SCAN+rVV10": {"on_each_member's_sign": {"agree": 3, "disagree": 0}, "on_each_pair's_order": {"agree": 2, "disagree": 1}, "mean_difference": 0.207, "mean_absolute_difference_as_percent_of_the_mean_size": 11.9, "mean_absolute_difference_in_changes_between_members_as_percent_of_their_mean_size": 190.9}, "PBEsol against r²SCAN+rVV10": {"on_each_member's_sign": {"agree": 3, "disagree": 0}, "on_each_pair's_order": {"agree": 2, "disagree": 1}, "mean_difference": 0.16, "mean_absolute_difference_as_percent_of_the_mean_size": 8.9, "mean_absolute_difference_in_changes_between_members_as_percent_of_their_mean_size": 45.5}, "LDA against r²SCAN+rVV10": {"on_each_member's_sign": {"agree": 2, "disagree": 1}, "on_each_pair's_order": {"agree": 0, "disagree": 3}, "mean_difference": 0.76, "mean_absolute_difference_as_percent_of_the_mean_size": 47.1, "mean_absolute_difference_in_changes_between_members_as_percent_of_their_mean_size": 1109.1}}}, {"quantity": "the polar phase's d33 with its plane clamped, in pm/V", "methods_and_checks": ["DFT, for one domain at 0 K, from structures that the learned potential PET-MAD proposed. Each functional has its own relaxations. Signs are for an axis along the polarisation, as counted from the fluorite structure. This quantity wasn't checked against measurements in HfO2 or ZrO2."], "members": [{"member": "-2%", "r²SCAN+rVV10": -5.37, "r²SCAN": -5.31, "PBEsol": -4.61, "LDA": -3.56}, {"member": "0%", "r²SCAN+rVV10": -3.03, "r²SCAN": -3.11, "PBEsol": -2.58, "LDA": -2.15}, {"member": "2%", "r²SCAN+rVV10": -0.91, "r²SCAN": -0.52, "PBEsol": 0.06, "LDA": 0.29}], "agreement": {"margin": 0.05, "all methods": {"on_each_member's_sign": {"agree": 2, "disagree": 1}, "on_each_pair's_order": {"agree": 3, "disagree": 0}}, "r²SCAN against r²SCAN+rVV10": {"on_each_member's_sign": {"agree": 3, "disagree": 0}, "on_each_pair's_order": {"agree": 3, "disagree": 0}, "mean_difference": 0.123, "mean_absolute_difference_as_percent_of_the_mean_size": 5.7, "mean_absolute_difference_in_changes_between_members_as_percent_of_their_mean_size": 10.5}, "PBEsol against r²SCAN+rVV10": {"on_each_member's_sign": {"agree": 2, "disagree": 1}, "on_each_pair's_order": {"agree": 3, "disagree": 0}, "mean_difference": 0.727, "mean_absolute_difference_as_percent_of_the_mean_size": 23.4, "mean_absolute_difference_in_changes_between_members_as_percent_of_their_mean_size": 11.7}, "LDA against r²SCAN+rVV10": {"on_each_member's_sign": {"agree": 2, "disagree": 1}, "on_each_pair's_order": {"agree": 3, "disagree": 0}, "mean_difference": 1.3, "mean_absolute_difference_as_percent_of_the_mean_size": 41.8, "mean_absolute_difference_in_changes_between_members_as_percent_of_their_mean_size": 20.9}}}, {"quantity": "the tetragonal phase's static permittivity normal to the film, with its fourfold axis at about 55° to the film's normal", "methods_and_checks": ["DFT, for one domain at 0 K, from structures that the learned potential PET-MAD proposed. Each functional has its own relaxations. Against measurements, the static permittivity of stress-free cells in r²SCAN+rVV10 had errors of −31 to +145% (8 values) in HfO2 and its alloys and −11 to +27% (6 values) in ZrO2 and its alloys."], "members": [{"member": "-2%", "note": "In r²SCAN+rVV10, r²SCAN and PBEsol the tetragonal cell has distorted with the cell's own period, and only 61 to 72% of the Hf and Zr that could have eight bonds keep them. That can halve its permittivity. The other methods are in a less distorted form.", "r²SCAN+rVV10": 70.7, "r²SCAN": 66.1, "PBEsol": 72.2, "LDA": 41.5}, {"member": "0%", "note": "In r²SCAN+rVV10, r²SCAN and PBEsol the tetragonal cell has distorted with the cell's own period, and only 61 to 69% of the Hf and Zr that could have eight bonds keep them. That can halve its permittivity. The other methods are in a less distorted form.", "r²SCAN+rVV10": 45.7, "r²SCAN": 44.3, "PBEsol": 47.4, "LDA": 38.1}, {"member": "2%", "note": "In every method the tetragonal cell has distorted with the cell's own period, and only 27 to 61% of the Hf and Zr that could have eight bonds keep them. That can halve its permittivity. The tetragonal phase's ions don't respond linearly to fields of ±1 MV/cm in r²SCAN+rVV10, so its linear values may hold only for much smaller ones.", "r²SCAN+rVV10": 36.8, "r²SCAN": 29.2, "PBEsol": 29.0, "LDA": 29.5}], "agreement": {"margin": 0.4, "all methods": {"on_each_member's_sign": {"agree": 3, "disagree": 0}, "on_each_pair's_order": {"agree": 3, "disagree": 0}}, "r²SCAN against r²SCAN+rVV10": {"on_each_member's_sign": {"agree": 3, "disagree": 0}, "on_each_pair's_order": {"agree": 3, "disagree": 0}, "mean_difference": -4.53, "mean_absolute_difference_as_percent_of_the_mean_size": 8.9, "mean_absolute_difference_in_changes_between_members_as_percent_of_their_mean_size": 18.3}, "PBEsol against r²SCAN+rVV10": {"on_each_member's_sign": {"agree": 3, "disagree": 0}, "on_each_pair's_order": {"agree": 3, "disagree": 0}, "mean_difference": -1.53, "mean_absolute_difference_as_percent_of_the_mean_size": 7.2, "mean_absolute_difference_in_changes_between_members_as_percent_of_their_mean_size": 28.0}, "LDA against r²SCAN+rVV10": {"on_each_member's_sign": {"agree": 3, "disagree": 0}, "on_each_pair's_order": {"agree": 3, "disagree": 0}, "mean_difference": -14.7, "mean_absolute_difference_as_percent_of_the_mean_size": 28.8, "mean_absolute_difference_in_changes_between_members_as_percent_of_their_mean_size": 64.6}}}, {"quantity": "the monoclinic phase's static permittivity normal to the film, with its long axis (when stress-free) at about 55° to the film's normal, its twofold axis at about 55° to the film's normal and the normal within its obtuse angle", "methods_and_checks": ["DFT, for one domain at 0 K, from structures that the learned potential PET-MAD proposed. Each functional has its own relaxations. Against measurements, the static permittivity of stress-free cells in r²SCAN+rVV10 had errors of −31 to +145% (8 values) in HfO2 and its alloys and −11 to +27% (6 values) in ZrO2 and its alloys."], "members": [{"member": "0%", "r²SCAN+rVV10": 24.1, "r²SCAN": 24.3, "PBEsol": 24.3, "LDA": 22.8}, {"member": "2%", "r²SCAN+rVV10": 22.1, "r²SCAN": 22.5, "PBEsol": 22.8, "LDA": 21.3}], "agreement": {"margin": 0.2, "all methods": {"on_each_member's_sign": {"agree": 2, "disagree": 0}, "on_each_pair's_order": {"agree": 1, "disagree": 0}}, "r²SCAN against r²SCAN+rVV10": {"on_each_member's_sign": {"agree": 2, "disagree": 0}, "on_each_pair's_order": {"agree": 1, "disagree": 0}, "mean_difference": 0.3, "mean_absolute_difference_as_percent_of_the_mean_size": 1.3, "mean_absolute_difference_in_changes_between_members_as_percent_of_their_mean_size": 10.0}, "PBEsol against r²SCAN+rVV10": {"on_each_member's_sign": {"agree": 2, "disagree": 0}, "on_each_pair's_order": {"agree": 1, "disagree": 0}, "mean_difference": 0.45, "mean_absolute_difference_as_percent_of_the_mean_size": 1.9, "mean_absolute_difference_in_changes_between_members_as_percent_of_their_mean_size": 25.0}, "LDA against r²SCAN+rVV10": {"on_each_member's_sign": {"agree": 2, "disagree": 0}, "on_each_pair's_order": {"agree": 1, "disagree": 0}, "mean_difference": -1.05, "mean_absolute_difference_as_percent_of_the_mean_size": 4.5, "mean_absolute_difference_in_changes_between_members_as_percent_of_their_mean_size": 25.0}}}]}